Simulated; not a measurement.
{"formula": "K3Co2O4", "space_group": "C2/c", "property": "magnetic ground state among collinear orders", "method": {"name": "r²SCAN+U (U = 2.3 eV on Co)", "program": "dft", "known_error": "On oxides and halides with a U in our tests, it told rightly whether a magnet has a net moment or is an antiferromagnet in 158 of 184, missed measured ordered moments by 0.3 μB on average, and gave an order to 10 of 11 that really have none. Its competing phases and elements may have used any of our builds. Put on one zero, their energies agreed within 0.13 meV per atom in nine of ten, but about one magnetic run in fifty ended in another state."}, "notes": ["The moments are spins alone, and a site's is that within a sphere whose radius is about 0.4 of its atom's shortest bond.", "A label such as Co1 counts that element's sites, in the structure's order.", "In our tests on oxides, the gap in r²SCAN with a U missed measured ones by 0.5 eV on average, and was about as often too wide as too narrow.", "With a U, an order of the d orbitals can distort a crystal far more than it really does."], "caution": "Some of these results are doubtful; see the notes after them.", "structure": {"cell": {"a": 6.084, "b": 9.137, "c": 10.565, "beta": 90.83}, "sites": [["K", "4e", 0, 0.2978, 0.25], ["K", "8f", 0.0039, 0.3523, 0.5718], ["Co", "4a", 0, 0, 0], ["Co", "4e", 0, 0.9328, 0.25], ["O", "8f", 0.2004, 0.0733, 0.8859], ["O", "8f", 0.2056, 0.0662, 0.6134]], "relaxed_in": "r²SCAN+U (U = 2.3 eV on Co)", "starting_structure": "a guess, made by putting other elements into another crystal's structure, and relaxing or resizing it with learned potentials"}, "values": {"magnetic_order": "ferromagnetic", "kind_of_order_is_decided_in_this_method": false, "net_moment_μB_per_formula_unit": 3.0, "magnetisation_T": 0.24, "site_moments_μB": {"Co1": 1.68, "Co2": 0.96, "O1": 0.03}, "list_of_orders": [{"order": "spins opposed in none of the Co1–Co2 pairs at 2.71 Å, none of the Co2–Co2 pairs at 5.42 Å and half of the Co1–Co1 pairs at 5.49 Å", "energy_meV_per_magnetic_atom": 0.0}, {"order": "parallel spins", "energy_meV_per_magnetic_atom": 0}, {"order": "spins opposed in none of the Co1–Co2 pairs at 2.71 Å, none of the Co2–Co2 pairs at 5.42 Å and all of the Co1–Co1 pairs at 5.49 Å", "energy_meV_per_magnetic_atom": 0.0}, {"order": "spins opposed in all of the Co1–Co2 pairs at 2.71 Å, none of the Co2–Co2 pairs at 5.42 Å and all of the Co1–Co1 pairs at 5.49 Å", "energy_meV_per_magnetic_atom": 18.6}]}, "ground_state": {"method": "r²SCAN+U", "program": "dft", "energy_above_hull_meV_per_atom": 12}, "notes_on_the_results": {"notes": ["By their coarse meshes of k-points, the list's energies can be several meV off.", "The crystal's relaxation began in space group Cmcm with 18 atoms in the primitive cell, and didn't keep that symmetry.", "The magnetic order is undecided, since the lowest states are too close to rank with confidence. One of them has opposed spins and no net moment, and the values are for another.", "This is the lowest state found from 13 collinear starts. The list's distances and energies, per Co, are from rougher runs with fewer k-points, on the structure relaxed from parallel spins. With the full k-points, and relaxed only where that promised a gain, the best other state lies within 0.1 meV per Co of it. The gap depends on the order: in r²SCAN+U and on the same k-points, another state, with opposed spins and no net moment, has a gap that is 0.11 eV wider. The list leaves out further states, from +3.2 up.", "The electrons with a U may settle in several states, and this is the lowest that a search found in this cell. The orbitals with a U have less symmetry than the starting structure, and the atoms were free to follow. A run that starts from free atoms' orbitals, with high parallel spins, ends instead in a metal with moments of 2.4 μB. That lies 63 meV per atom above the lowest state that a search of the orbitals finds, with both on a starting guess that a learned potential had relaxed and DFT hadn't."]}}